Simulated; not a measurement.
{"formula": "PbTeF6", "space_group": "P2_1/c", "property": "spin–orbit splittings at the band edges", "method": {"name": "r²SCAN with spin–orbit coupling", "program": "dft", "known_error": "In our tests on 11 semiconductors with no atom heavier than tellurium, r²SCAN's split-off energies were typically 5% under the measured ones (in Carrier and Wei, arXiv:cond-mat/0403409), while its gaps are usually too narrow, and its spin splittings have had only one test against measurement (Sakano et al., arXiv:1205.3005)."}, "notes": ["The bands, and so the gap, were made self-consistent with spin–orbit coupling, with no atom moved.", "The crystal has an inversion, which with time reversal keeps every level twofold, so no band's spins are split.", "Coordinates of k are in the reciprocal axes of the conventional cell.", "The remaining notes are on the crystal's structure and ground state.", "Without spin–orbit coupling, the gap in r²SCAN of a halide of Tl or Pb is typically about 10% too narrow.", "With spin–orbit coupling a gap in r²SCAN is usually too narrow, so it needn't be nearer the real one than the gap without."], "caution": "The crystal's structure or ground state is in some doubt; see the notes after the results.", "values": {"r²SCAN_gap_without_the_coupling_eV": 5.23, "r²SCAN_gap_with_the_coupling_eV": 4.71, "valence_top_at": "near k = (0.44, 0, −0.01)", "conduction_bottom_at": "near k = (0.39, 0, −0.11)", "valence_spin_splitting_meV": 0, "valence_spin_splitting_coefficient_α_eV_Å": 0, "conduction_spin_splitting_meV": 0, "conduction_spin_splitting_coefficient_α_eV_Å": 0}, "structure": {"cell": {"a": 4.616, "b": 12.815, "c": 8.469, "beta": 101.8}, "sites": [["Pb", "4e", 0.145, 0.0047, 0.3034], ["Te", "4e", 0.4387, 0.7247, 0.5327], ["F", "4e", 0.1803, 0.6034, 0.4621], ["F", "4e", 0.2002, 0.1821, 0.4401], ["F", "4e", 0.244, 0.6888, 0.8367], ["F", "4e", 0.2795, 0.5323, 0.0833], ["F", "4e", 0.3045, 0.1201, 0.8397], ["F", "4e", 0.3822, 0.1726, 0.1333]], "relaxed_in": "r²SCAN", "starting_structure": "a calculated one from the Materials Project"}, "ground_state": {"method": "r²SCAN", "program": "dft", "energy_above_hull_meV_per_atom": 0, "magnetic_order": "none"}, "notes_on_the_results": {"notes": ["Without the coupling, neither edge is a threefold level that lies clear of the other bands, so no split-off energy is given.", "The remaining notes are on the crystal's structure and ground state.", "The ground state's band edges weren't searched for again with spin–orbit coupling, so its gap with that may be too wide."]}, "run_times": {"this_property": ["r²SCAN+SOC single point with band energies (32 atoms, 20 k-points, with a search for the band edges over many further k-points): 43 s on 16 vCPUs (AMD EPYC)."]}}